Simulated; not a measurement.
{"formula": "Na4Sc3MoO8", "space_group": "R-3m", "property": "altermagnetism and spin splitting", "method": {"name": "r²SCAN+U (U = 2.7 eV on Mo)", "program": "dft", "known_error": "Its classing of a given order agreed with a second analysis for all 137 antiferromagnets in our tests, so it is as sure as the calculated order and structure."}, "notes": ["These values belong to the calculated collinear order, which may well not be the real one, and another order would have others.", "The remaining notes are on the crystal's structure and ground state.", "The gap in r²SCAN+U may be too narrow, but a U on Mo or W can also open a gap in a crystal that is really a metal.", "r²SCAN+U can choose the wrong magnetic order, or give one to a crystal that really has none."], "values": {"is_altermagnet": false, "largest_spin_moment_within_a_sphere_μB": 1.76}, "structure": {"cell": {"a": 6.319, "c": 16.183}, "sites": [["Na", "3a", 0, 0, 0], ["Na", "9e", 0.5, 0, 0], ["Sc", "9d", 0.5, 0, 0.5], ["Mo", "3b", 0, 0, 0.5], ["O", "6c", 0, 0, 0.2349], ["O", "18h", 0.1644, 0.8356, 0.0975]], "relaxed_in": "r²SCAN+U (U = 2.7 eV on Mo)", "starting_structure": "a calculated one from the Alexandria database"}, "ground_state": {"method": "r²SCAN+U", "program": "dft", "energy_above_hull_meV_per_atom": 0, "magnetic_order": "antiferromagnetic"}, "notes_on_the_results": {"notes": ["In the calculated order, spins are opposed in 2/3 of the Mo–Mo pairs at 6.32 Å and in 2/3 at 6.51 Å. The real crystal's pattern can be another.", "It isn't an altermagnet, since a translation takes one spin's atoms to the other's, which makes the two spins' bands the same at every k-point. None of the orders that were searched is one."]}}